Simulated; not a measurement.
{"formula": "Hf2MnCo2", "space_group": "Immm", "property": "Bader charges", "method": {"name": "r²SCAN, with Bader's analysis of the density", "program": "our DFT code", "known_error": "In our tests on over 100 crystals, our DFT code's and VASP's mean charges of an element differed by 0.01 e in the median, and by about 0.3 e at most, in perchlorates, where our DFT code's match a calculation with all the electrons."}, "notes": ["A Bader charge is not an oxidation state: in a salt it's usually smaller, and in an alloy it also counts how the atoms share the space.", "Our own script averages the atoms' charges, and gives any maximum of the density on a bond between two like atoms of a non-metal or metalloid to those atoms.", "Electrons between the atoms, as in an electride, count as an atom's unless the density has a maximum there.", "The values leave out spin–orbit coupling.", "The remaining notes are on the crystal's structure and ground state.", "r²SCAN puts the magnetic metals Cr, Fe and Co too low in energy beside many of their compounds, so one that has been made can seem unstable, most of all where that element is among its competing phases.", "r²SCAN can give a metal moments that are too large, or that the real one lacks, and can choose the wrong order."], "caution": "The crystal's structure or ground state is in some doubt; see the notes after the results.", "structure": {"cell": {"a": 3.961, "b": 5.181, "c": 7.54}, "sites": [["Hf", "4i", 0, 0, 0.295], ["Mn", "2b", 0, 0.5, 0.5], ["Co", "4g", 0, 0.272, 0]], "relaxed_in": "r²SCAN", "starting_structure": "a calculated one from the Alexandria database"}, "values": {"mean_charges_e": {"Hf": 1.4, "Mn": 0.0, "Co": -1.4}, "mean_basin_volumes_Å3": {"Hf": 14.7, "Mn": 14.2, "Co": 16.9}}, "ground_state": {"method": "r²SCAN", "program": "our DFT code", "energy_above_hull_meV_per_atom": 107, "magnetic_order": "antiferromagnetic"}, "notes_on_the_results": {"notes": ["The remaining notes are on the crystal's structure and ground state.", "In its magnetic order, a distortion strains the crystal by up to 0.9% and shifts atoms by up to 0.02 Å, which is averaged out in the structure that is given."]}, "run_times": {"this_property": ["Our DFT code, r²SCAN single point with Bader charges (10 atoms, 1,024 k-points, spin-polarised): 64 s on 16 vCPUs (AMD EPYC)."]}}